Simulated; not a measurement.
{"formula": "RbSbS2", "space_group": "P-1", "property": "point defect", "of": {"defect": "S vacancy", "site": ["S", "2i", 0.3285, 0.983, 0.3665]}, "method": {"name": "DD-RSH-CAM supercell at one k-point, with the atoms held where r²SCAN+rVV10 left them after a search in PBEsol, and corrected for its size", "program": "VASP 6.6.1, with our DFT code for the band gap and the permittivities, and pydefect 0.10.1 for the correction", "known_error": "Seven anion vacancies' levels were 0.2 eV from measured ones on average."}, "notes": ["VASP then ran DD-RSH-CAM on three of the defect's structures and on the perfect cell, with the atoms held. Those are the states that were stable in r²SCAN or might become so, and the hybrid hasn't tested any other charge. The valence-band top is the perfect cell's highest level, moved by r²SCAN's step from its k-point to the true top, and the gap of 3.3 eV is DD-RSH-CAM's by our DFT code. These values leave out spin–orbit coupling, which hardly changes the ground state's gap. DD-RSH-CAM's share of exact exchange falls from 100% at short range to 19% at long range, which is the inverse of the crystal's electronic permittivity, and is half way between at 0.4 Å.", "Only the nearest neighbours are listed, so longer bonds may be left out.", "The remaining notes are on the crystal's structure and ground state.", "A measured crystal that otherwise matches it is reported with a distortion to a lower symmetry, which the calculated one lacks.", "The gap in r²SCAN+rVV10 is typically 20 to 30% too narrow, by our tests."], "caution": "Some of these results are doubtful; see the notes after them.", "values": {"host_band_gap_eV": 3.26, "stable_charges": [2, 1, 0], "further_charges_may_be_stable": true, "transition_levels": [{"charges": "+2/+1", "above_valence_band_eV": 1.32, "below_conduction_band_eV": 1.94}, {"charges": "+1/0", "above_valence_band_eV": 1.37, "below_conduction_band_eV": 1.89}]}, "structure": {"cell": {"a": 6.45, "b": 6.467, "c": 12.095, "alpha": 101.11, "beta": 99.47, "gamma": 103.97}, "sites": [["Rb", "2i", 0.1702, 0.4361, 0.3466], ["Rb", "2i", 0.2118, 0.8907, 0.0778], ["Sb", "2i", 0.2843, 0.9877, 0.5868], ["Sb", "2i", 0.3051, 0.4161, 0.8463], ["S", "2i", 0.2611, 0.0235, 0.8179], ["S", "2i", 0.2915, 0.3754, 0.6239], ["S", "2i", 0.3056, 0.4226, 0.0922], ["S", "2i", 0.3285, 0.983, 0.3665]], "relaxed_in": "r²SCAN+rVV10", "starting_structure": "a calculated one from the Materials Project"}, "ground_state": {"method": "r²SCAN+rVV10", "program": "our DFT code", "energy_above_hull_meV_per_atom": 0, "magnetic_order": "none"}, "notes_on_the_results": {"notes": ["Charges from +2 to 0 were calculated, in a supercell of 48 atoms whose images lie 10.2 Å apart. There, at one mean-value k-point, away from Γ, VASP relaxed ten defect structures with PBEsol, and then, with r²SCAN+rVV10, the best at each charge that the defect held. A relaxation stops, often at its first step in the second functional, once it is predicted to gain under 4 meV more in the first or 8 meV in the second, and that gain is counted. One that runs out of steps may have up to 50 meV left. The size correction (after Kumagai and Oba) uses a static permittivity of 6 to 46 by axis. Of three sites it is on the one that is lowest at a charge of +2, by 0.24 and 0.28 eV in PBEsol. Its other charges were started only there, and on another site its levels may differ. Of the four sites that S has, only three were calculated.", "As the Fermi level rises through the gap, the defect's charge goes from +2 to +1, then 0. (+2/+1) lies 1.32 eV above the valence-band top and 1.94 eV below the conduction-band bottom. (+1/0) lies 1.37 eV above the valence-band top and 1.89 eV below the conduction-band bottom. No negative state was found to be stable in the gap.", "Counting from the valence-band top, the study from r²SCAN+rVV10's energies, in HSE06's gap of 2.7 eV, has (+2/+1) at 0.86 eV; (+1/0) at 1.02 eV. That puts (+2/+1) 1.83 eV and (+1/0) 1.68 eV below HSE06's conduction-band bottom.", "At a charge of +2, one Sb atom nearby moves 1.0 Å away from the site, and then has 3 S at 2.40 to 2.62 Å, while one other Sb atom moves 0.5 Å. At a charge of +1, with one unpaired electron and 72% of the atoms' spin on one Sb, its 2 nearest Sb (at first 2.42 to 2.72 Å away) move by up to 0.2 Å outwards. At a charge of 0, its 2 nearest Sb (at first 2.42 to 2.72 Å away) move about 0.2 Å inwards.", "At a charge of 0, DD-RSH-CAM leaves a force of 0.8 eV/Å, net of any in the perfect cell, on an atom, so that state might gain up to some tenths of an eV by relaxing.", "No run was made at a negative charge, since the search stops where PBEsol shows no level of the defect's own for more electrons, so such a state isn't ruled out.", "The study in r²SCAN has these doubts, which the hybrid hasn't tested. With the Fermi level at the conduction-band bottom, Sb on S's site and a distant vacancy of Sb together cost 2.4 eV less, so there this vacancy may turn into such a pair.", "The charge +1 is stable by only 0.03 eV, which is within this method's error, so it may not be stable at all.", "The remaining notes are on the crystal's structure and ground state.", "Only estimates put some other structures of this formula higher, so one may still be lower. They rest partly on a stored DFT result in our DFT code's r²SCAN, shifted by a fit to the scale of our DFT code's r²SCAN+rVV10, and partly on a structure that a learned potential relaxed, and DFT didn't."]}, "run_times": {"this_property": ["Our DFT code, r²SCAN DFPT permittivity and Born charges with their ground state (16 atoms, 40 k-points, further k-points of its own for the field's response): 21 s on 16 vCPUs (AMD EPYC).", "Our DFT code, RPA@r²SCAN dielectric matrix at one q-point with its ground state (16 atoms, 2 k-points, 1,954 empty bands, 150 eV screening cutoff): 2.5 min on 16 vCPUs (Intel Xeon).", "Our DFT code, DD-RSH-CAM single point (16 atoms, 24 k-points): 2.1 min on 32 vCPUs (Intel Xeon).", "Our DFT code, DD-RSH-CAM's screened stand-in single point with band energies (16 atoms, 24 k-points, bands at 4 k-points): 2.9 min on 32 vCPUs (Intel Xeon).", "Our DFT code, r²SCAN single point (16 atoms, 24 k-points): 12 s on 4 vCPUs (AMD EPYC).", "Our DFT code, r²SCAN single point (16 atoms, 100 k-points): 13 s on 16 vCPUs (AMD EPYC).", "Our DFT code, r²SCAN single point with band energies, 3 runs (16 atoms, 24 k-points): from 10 s (bands at 15 k-points) to 16 s (bands at 109 k-points) on 16 vCPUs (AMD EPYC), summing to 38 s.", "Our DFT code, HSE06 single point with band energies (16 atoms, 24 k-points, bands at 4 k-points): 2.9 min on 32 vCPUs (Intel Xeon).", "Our DFT code, r²SCAN single point with band energies (16 atoms, 50 k-points, bands at 4 k-points): 7 s on 16 vCPUs (AMD EPYC).", "Our DFT code, r²SCAN DFPT Γ-point phonons, permittivity and Born charges with their ground state (16 atoms, 40 k-points, further k-points of its own for the field's response): 43 s on 16 vCPUs (AMD EPYC).", "Our DFT code, r²SCAN DFPT Γ-point phonons with their ground state (16 atoms, 160 k-points): 4.2 min on 16 vCPUs (Intel Xeon).", "pydefect, finite-size charge corrections, 10 runs: 2 to 4 s each on 4 vCPUs, summing to 28 s.", "Its runs, timed or not, include those on the perfect crystal, and the semilocal search for the defect's structures."]}}